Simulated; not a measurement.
{"formula": "Cu2MnSnSeS3", "space_group": "Cm", "property": "Bader charges", "method": {"name": "r²SCAN, with Bader's analysis of the density", "program": "our DFT code", "known_error": "In our tests on over 100 crystals, our DFT code's and VASP's mean charges of an element differed by 0.01 e in the median, and by about 0.3 e at most, in perchlorates, where our DFT code's match a calculation with all the electrons."}, "notes": ["A Bader charge is not an oxidation state: in a salt it's usually smaller, and in an alloy it also counts how the atoms share the space.", "Our own script averages the atoms' charges, and gives any maximum of the density on a bond between two like atoms of a non-metal or metalloid to those atoms.", "The values leave out spin–orbit coupling.", "The remaining notes are on the crystal's structure and ground state.", "r²SCAN can choose the wrong magnetic order, or give one to a crystal that really has none."], "caution": "The crystal's structure or ground state is in some doubt; see the notes after the results.", "values": {"mean_charges_e": {"Cu": 0.51, "Mn": 1.18, "Sn": 1.44, "Se": -0.79, "S": -0.95}, "mean_basin_volumes_Å3": {"Cu": 14.3, "Mn": 14.3, "Sn": 19.4, "Se": 29.4, "S": 25.7}}, "structure": {"cell": {"a": 7.853, "b": 7.848, "c": 6.73, "beta": 125.52}, "sites": [["Cu", "4b", 0, 0.2354, 0], ["Mn", "2a", 0.4947, 0, 0.4724], ["Sn", "2a", 0.9895, 0, 0.4861], ["Se", "2a", 0.3872, 0, 0.7625], ["S", "2a", 0.8722, 0, 0.7526], ["S", "4b", 0.3579, 0.2505, 0.2166]], "relaxed_in": "r²SCAN", "starting_structure": "a calculated one from the Open Quantum Materials Database"}, "ground_state": {"method": "r²SCAN", "program": "our DFT code", "energy_above_hull_meV_per_atom": 20, "magnetic_order": "antiferromagnetic"}, "notes_on_the_results": {"notes": ["The remaining notes are on the crystal's structure and ground state.", "Without a U, the gap in r²SCAN of a compound with moments on an open d shell can be several times too narrow."]}, "run_times": {"this_property": ["Our DFT code, r²SCAN single point with Bader charges (16 atoms, 126 k-points, spin-polarised): 2.2 min on 16 vCPUs (AMD EPYC)."]}}